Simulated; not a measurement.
{"formula": "Sc3SbTe2", "space_group": "Immm", "property": "phonon spectrum", "method": {"name": "harmonic phonons by finite displacements in r²SCAN+rVV10", "program": "The DFT code for the forces and phonopy 4.13 for the interpolation, with our own scripts for the force constants and sums", "known_error": "In our tests on crystals that r²SCAN makes metals without moments, the entropy at 298 K was typically 2% from the measured one and at worst 13% too low (13 crystals), the highest optical frequency at Γ, without any longitudinal shift, typically 4% and at worst 14% (14), and the zone's boundary wasn't tested."}, "notes": ["The force constants are from frozen waves at 12 distinct wavevectors, on a superlattice that is at least 11 Å across.", "The electrons are smeared by 0.15 eV, which weakens any anomaly that comes from the Fermi surface.", "The sums over the modes are given whether or not the crystal survives to each temperature, and leave out anharmonicity, thermal expansion and the electrons' part.", "The k-points can move a metal's low modes far: in our tests a denser mesh raised one by half in one metal, and made a large imaginary one real in another.", "An instability that the Fermi surface causes between the calculated wavevectors could be missed, as could a weak one to a uniform strain.", "The Debye temperature is that of a Debye spectrum with the same mean frequency, and can lie far from the usual one, which rests on the sound waves.", "The dispersion's lines are in the reciprocal axes of the conventional cell, and run from Γ up to the wave that doubles the primitive cell. A point with * is interpolated, which is least sure for the lowest branches, and can make a real mode imaginary.", "Wavevectors q are in the reciprocal axes of the conventional cell.", "The values leave out spin–orbit coupling."], "structure": {"cell": {"a": 4.147, "b": 5.846, "c": 12.47}, "sites": [["Sc", "2a", 0, 0, 0], ["Sc", "4i", 0, 0, 0.3416], ["Sb", "2d", 0.5, 0, 0.5], ["Te", "4j", 0.5, 0, 0.1692]], "relaxed_in": "r²SCAN+rVV10", "starting_structure": "a calculated one from the Alexandria database"}, "values": {"has_imaginary_modes": false, "highest_frequency_cm-1": 227, "optical_frequencies_at_gamma_cm-1": [59, 61, 101, 102, 104, 111, 172, 174, 175, 179, 205, 205, 218, 223, 225], "frequencies_at_zone_boundary_cm-1": {"q = (0, 0, 1)": [49, 49, 51, 57, 57, 86, 93, 104, 110, 178, 179, 181, 194, 204, 210, 214, 220, 227], "q = (1/2, 0, 1/2)": [50, 56, 56, 57, 62, 93, 105, 105, 107, 170, 172, 175, 183, 208, 208, 212, 220, 222], "q = (0, 1/2, 1/2)": [62, 67, 67, 75, 117, 120, 128, 133, 143, 153, 155, 163, 164, 168, 192, 199, 216, 224], "q = (1/2, 1/2, 0)": [72, 76, 77, 79, 118, 120, 128, 133, 142, 143, 148, 163, 164, 165, 188, 190, 216, 216]}, "dispersion_cm-1": {"(ζ, 0, 0)": {"ζ = 0": [0, 0, 0, 59, 61, 101, 102, 104, 111, 172, 174, 175, 179, 205, 205, 218, 223, 225], "ζ = 1/4*": [39, 60, 61, 63, 65, 70, 84, 115, 119, 155, 156, 187, 194, 207, 207, 215, 217, 224], "ζ = 1/2": [55, 59, 61, 70, 70, 73, 75, 118, 132, 158, 160, 186, 187, 208, 208, 216, 217, 222], "ζ = 3/4*": [50, 52, 53, 54, 58, 90, 95, 115, 116, 155, 158, 187, 188, 205, 209, 220, 221, 223], "ζ = 1": [49, 49, 51, 57, 57, 86, 93, 104, 110, 178, 179, 181, 194, 204, 210, 214, 220, 227]}, "(0, ζ, 0)": {"ζ = 0": [0, 0, 0, 59, 61, 101, 102, 104, 111, 172, 174, 175, 179, 205, 205, 218, 223, 225], "ζ = 1/4*": [27, 28, 75, 86, 87, 99, 102, 109, 113, 176, 176, 178, 182, 188, 191, 201, 218, 225], "ζ = 1/2": [47, 47, 94, 99, 102, 108, 129, 134, 136, 152, 158, 162, 180, 180, 183, 190, 217, 224], "ζ = 3/4*": [55, 55, 81, 82, 83, 89, 95, 110, 113, 179, 180, 182, 187, 193, 193, 203, 215, 222], "ζ = 1": [49, 49, 51, 57, 57, 86, 93, 104, 110, 178, 179, 181, 194, 204, 210, 214, 220, 227]}, "(0, 0, ζ)": {"ζ = 0": [0, 0, 0, 59, 61, 101, 102, 104, 111, 172, 174, 175, 179, 205, 205, 218, 223, 225], "ζ = 1/4*": [14, 24, 30, 56, 61, 87, 93, 114, 124, 162, 166, 185, 188, 204, 206, 218, 224, 224], "ζ = 1/2": [28, 46, 53, 57, 60, 73, 78, 118, 132, 157, 166, 190, 196, 204, 208, 217, 223, 225], "ζ = 3/4*": [40, 51, 56, 60, 63, 69, 84, 107, 125, 166, 175, 187, 196, 204, 209, 215, 221, 226], "ζ = 1": [49, 49, 51, 57, 57, 86, 93, 104, 110, 178, 179, 181, 194, 204, 210, 214, 220, 227]}}, "density_of_states": {"bin_width_cm-1": 20, "percent_of_modes": [0, 1, 6, 15, 11, 10, 7, 4, 14, 15, 13, 4]}, "mean_frequency_cm-1": 139, "mean_frequency_by_element_cm-1": {"Sc": 162, "Sb": 126, "Te": 110}, "debye_temperature_of_the_mean_frequency_K": 266, "widest_gap_cm-1": 0, "zero_point_energy_meV_per_atom": 25.8, "vibrational_free_energy_meV_per_atom": {"50 K": 25, "100 K": 20, "200 K": -3, "298 K": -37, "600 K": -186, "1000 K": -442}, "vibrational_entropy_J_per_K_mol_atoms": {"50 K": 4.9, "100 K": 14.4, "200 K": 28.7, "298 K": 38.0, "600 K": 55.1, "1000 K": 67.7}, "isochoric_heat_capacity_J_per_K_mol_atoms": {"50 K": 9.3, "100 K": 17.8, "200 K": 22.7, "298 K": 23.9, "600 K": 24.7, "1000 K": 24.8}, "isochoric_specific_heat_at_298_K_J_per_g_K": 0.28, "mean_on_site_force_constant_N_per_m": {"Sc": 77, "Sb": 141, "Te": 107}, "rms_displacement_along_one_axis_at_298_K_Å": {"Sc": 0.109, "Sb": 0.092, "Te": 0.092}, "rms_displacement_along_one_axis_at_0_K_Å": {"Sc": 0.053, "Sb": 0.038, "Te": 0.038}, "rms_displacement_by_axis_at_298_K_Å": {"Sc": {"a": 0.109, "b": 0.109, "c": 0.108}, "Sb": {"a": 0.09, "b": 0.09, "c": 0.094}, "Te": {"a": 0.093, "b": 0.091, "c": 0.091}}}, "ground_state": {"method": "r²SCAN+rVV10", "program": "dft", "energy_above_hull_meV_per_atom": 42, "magnetic_order": "none"}, "notes_on_the_results": {"notes": ["The zone's boundary is listed only where a wave doubles the cell. The softest mode there has 75% of its kinetic energy on Te and 25% on Sc, and moves the atoms mostly along b.", "The spectrum has no gap wider than 6 cm⁻¹."]}, "run_times": {"this_property": ["r²SCAN+rVV10 single point (6 atoms, 576 k-points): 19 s on 4 vCPUs (Intel Xeon).", "r²SCAN+rVV10 single point, 64 runs: from 14 s (6 atoms, 576 k-points) to 3.5 min (24 atoms, 144 k-points) on 16 vCPUs, summing to 65 min.", "phonopy, phonon spectrum and thermal properties from given force constants (6 atoms): 3 s on 4 vCPUs (AMD EPYC).", "phonopy, phonon density of states from given force constants (6 atoms): 2 s on 4 vCPUs (AMD EPYC).", "phonopy, phonon dispersion from given force constants (6 atoms): 2 s on 4 vCPUs (AMD EPYC).", "Together these used 17 vCPU-hours."]}}